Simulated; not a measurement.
{"formula": "ZrFe2", "space_group": "Fd-3m", "property": "relaxed structure and ground state", "method": {"name": "r²SCAN0", "program": "dft", "in_general": "The crystal is relaxed with density functional theory in a plane-wave PAW code, using r²SCAN0, a hybrid of r²SCAN with a quarter of exact exchange, with spin. DFT starts from a learned potential's guess (PET-MAD or PET-OMat) where that lies near the starting structure, and from the starting structure too where the guess goes far. A few collinear magnetic orders are tried wherever a moment survives, and the relaxation keeps the starting symmetry unless such an order lowers it. All this is at 0 K, for perfectly ordered crystals, without zero-point energy, spin–orbit coupling, a Hubbard U or long-range dispersion forces. Here r²SCAN relaxes each crystal first and searches its magnetic orders. r²SCAN0 then relaxes it again on a coarser k-mesh, and its energy is corrected to the usual mesh by the change that r²SCAN shows between the two. In HSE06, where we tested it, that leaves an error of about 2 meV per atom in an insulator, and up to 20 in a metal. Where both functionals give a crystal no moments and a gap of over 0.15 eV, and r²SCAN shows that the coarser mesh displaces its structure, that is corrected in the same way.", "caveats": ["In a magnetic alloy or element, r²SCAN0 has several states of the d orbitals, and one of lower symmetry may lie below this one. In our tests in HSE06 one did in four of eight such metals, by 0.04 to 0.21 eV per atom. Opposed spins can themselves lower the symmetry and reach such a state, so the difference between the two orders may be off by as much."]}, "notes": ["In a magnetic alloy or element, r²SCAN0 has several states of the d orbitals, and one of lower symmetry may lie below this one. In our tests in HSE06 one did in four of eight such metals, by 0.04 to 0.21 eV per atom. Opposed spins can themselves lower the symmetry and reach such a state, so the difference between the two orders may be off by as much.", "r²SCAN0 began from r²SCAN's result, and ran on a coarser k-mesh. Its energy is corrected to the usual mesh by the change that r²SCAN shows between the two, which in a metal leaves it uncertain by 5 to 20 meV per atom."], "values": {"volume_Å3_per_atom": 15.93, "density_g_per_cm3": 7.05, "formation_energy_eV_per_atom": -0.161, "band_gap_eV": 0.0, "magnetic_order": "ferrimagnetic", "net_spin_moment_μB_per_formula_unit": 4.04, "largest_atomic_spin_moment_μB": 3.18}, "structure": {"origin_choice": 2, "cell": {"a": 7.258}, "sites": [["Zr", "8a", 0.125, 0.125, 0.125], ["Fe", "16d", 0.5, 0.5, 0.5]], "relaxed_in": "r²SCAN0", "starting_structure": "a measured one from the Crystallography Open Database", "before_relaxation": {"space_group": "Fd-3m", "origin_choice": 2, "cell": {"a": 7.087}, "sites": [["Zr", "8a", 0.125, 0.125, 0.125], ["Fe", "16d", 0.5, 0.5, 0.5]]}}, "measured": ["Measured at an unlisted temperature: a = 7.087 Å (Brückner et al., Physica Status Solidi 23, 475, 1967; COD 1523305). The relaxed volume is 7.4% larger."], "notes_on_the_results": {"notes": ["Relaxed ZrFe₂: space group Fd-3m, 6 atoms in the primitive cell, 15.93 Å³ per atom, 7.05 g/cm³", "Neighbours: Zr has 12 Fe at 3.01 Å and 4 Zr at 3.14 Å. Fe has 6 Fe at 2.57 Å and 6 Zr at 3.01 Å [icosahedron].", "Formation energy: −0.161 eV per atom, from ω-Zr (space group P6/mmm; r²SCAN0 puts this form 18 meV per atom lower than hcp Zr) and ferromagnetic bcc Fe (space group Im-3m).", "Magnetism: ferrimagnetic, with a net moment of 4.04 μB per formula unit (μ₀M = 0.985 T). The moments within atomic spheres, whose radii are about 0.4 of each atom's shortest bond and so grow with it, are Zr −1.04, Fe 3.18 μB. r²SCAN searched the magnetic orders from seven collinear starts, and its best with opposed spins was then relaxed in r²SCAN0 too. In r²SCAN0 that lies 177 meV per Fe above parallel spins, give or take 30 on these k-meshes. In r²SCAN itself, the best order with opposed spins lies 151 meV per Fe above parallel spins.", "r²SCAN had relaxed the crystal to 14.92 Å³ per atom.", "Band gap (r²SCAN0): none, so it is a metal."]}, "run_times": {"this_calculation": ["r²SCAN single point, 2 runs (6 atoms, spin-polarised): 13 s (5×5×5 k-mesh) and 16 s (7×7×7 k-mesh, light settings) on 4 vCPUs (AMD EPYC).", "r²SCAN relaxation (6 atoms, 432 k-points, spin-polarised, 5 steps): 20 s on 4 vCPUs (AMD EPYC).", "r²SCAN relaxation, 3 runs (12 atoms, spin-polarised): from 12 s (256 k-points, 5 steps) to 37 s (216 k-points, 7 steps) on 16 vCPUs, summing to 62 s.", "r²SCAN single point, 12 runs: from 7 s (6 atoms, 128 k-points, spin-polarised) to 52 s (12 atoms, 216 k-points, spin-polarised, light settings) on 4 vCPUs (AMD EPYC), summing to 4.2 min.", "r²SCAN single point, 2 runs (12 atoms, 500 k-points, spin-polarised): 10 to 17 s each on 16 vCPUs.", "r²SCAN0 single point, 3 runs (spin-polarised): from 58 s (6 atoms, 128 k-points) to 5.0 min (12 atoms, 64 k-points) on 16 vCPUs (AMD EPYC), summing to 7.0 min.", "r²SCAN0 single point (12 atoms, 64 k-points, spin-polarised): 53 s on 16 vCPUs (AMD EPYC).", "r²SCAN0 relaxation (6 atoms, 128 k-points, spin-polarised, 5 steps): 2.7 min on 16 vCPUs (AMD EPYC).", "r²SCAN0 relaxation (12 atoms, 64 k-points, spin-polarised, 13 steps): 11 min on 16 vCPUs (Intel Xeon).", "Together these used 6.5 vCPU-hours."]}}